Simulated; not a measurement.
{"formula": "Sc6Rh7Ga16", "space_group": "Fm-3m", "property": "relaxed structure and formation energy", "method": {"name": "r²SCAN", "program": "dft", "known_error": "On alloys and other crystals with few anions or none in our tests, it missed measured formation enthalpies by 0.05 eV per atom and volumes by 1.5% on average. Its competing phases and elements may have used one too. Put on one zero, their energies agreed within 0.13 meV per atom in nine of ten, but about one magnetic run in fifty ended in another state."}, "notes": ["A learned potential took the relaxation's first steps, and DFT finished it. No distortion of lower symmetry was looked for, except any that an order of spins or orbitals brings, so the crystal may be unstable against one.", "The hull is built from a list of measured and predicted phases of these elements, in the same method. Most of those were relaxed by a learned potential and then loosely by DFT, which in a few left the potential's cell as it was.", "In our tests the cohesive energies of 22 transition metals missed by 0.4 eV per atom on average, and a compound carries its elements' errors in proportion.", "The states at the Fermi level are averaged over about 0.1 eV.", "A label such as Rh1 counts that element's sites, in the structure's order.", "The formation energy is relative to hcp Sc (ferromagnetic in r²SCAN, unlike the real metal; the moments lower it by about 40 meV per atom), fcc Rh and α-Ga.", "Our list of phases has no other structure of this formula, so none was compared."], "values": {"formation_energy_eV_per_atom": -0.73, "energy_above_hull_meV_per_atom": 57, "cohesive_energy_eV_per_atom": 4.44, "band_gap_eV": 0.0, "states_at_fermi_level_per_eV_per_atom": 0.54, "unenhanced_sommerfeld_coefficient_mJ_per_K2_per_mol_of_atoms": 1.27, "density_g_per_cm3": 7.48, "volume_Å3_per_atom": 16.13, "magnetic_order": "none", "dimensions_of_bonding": 3, "is_polar": false, "nearest_neighbours_Å": {"Rh–Ga": 2.52, "Sc–Ga": 2.83}, "neighbours": {"Sc": "8 Ga (4 at 2.83 and 4 at 2.93 Å) and 4 Rh at 3.11 Å", "Rh1": "8 Ga at 2.64 Å [cube]", "Rh2": "8 Ga (4 at 2.52 and 4 at 2.68 Å) and 4 Sc at 3.11 Å", "Ga1": "4 Rh (1 at 2.64 and 3 at 2.68 Å), 6 Ga (3 at 2.76 and 3 at 3.05 Å) and 3 Sc at 2.93 Å", "Ga2": "3 Rh at 2.52 Å, 6 Ga (3 at 2.76 and 3 at 3.24 Å) and 3 Sc at 2.83 Å [distorted icosahedron]"}, "shortest_distances_of_other_pairs_Å": {"Sc–Sc": 3.75}, "lowest_mixture_of_other_formulas": [{"formula": "Sc2Rh3Ga9", "space_group": "C2/c", "share_of_atoms": 0.585, "formation_energy_eV_per_atom": -0.7, "structure_is_from": "Alexandria"}, {"formula": "Sc3RhGa5", "space_group": "P-62m", "share_of_atoms": 0.235, "formation_energy_eV_per_atom": -0.812, "structure_is_by_analogy": true}, {"formula": "ScRh2Ga", "space_group": "Fm-3m", "share_of_atoms": 0.18, "formation_energy_eV_per_atom": -1.038, "structure_is_from": "the Materials Project"}], "energy_above_that_mixture_meV_per_atom": 57}, "structure": {"cell": {"a": 12.322}, "sites": [["Sc", "24e", 0.2846, 0, 0], ["Rh", "4a", 0, 0, 0], ["Rh", "24d", 0, 0.25, 0.25], ["Ga", "32f", 0.1236, 0.1236, 0.1236], ["Ga", "32f", 0.3429, 0.3429, 0.3429]], "relaxed_in": "r²SCAN", "before_relaxation": {"source": "a calculated one from the Materials Project", "space_group": "Fm-3m", "cell": {"a": 12.483}, "sites": [["Sc", "24e", 0.2913, 0, 0], ["Rh", "4a", 0, 0, 0], ["Rh", "24d", 0, 0.25, 0.25], ["Ga", "32f", 0.1214, 0.1214, 0.1214], ["Ga", "32f", 0.3397, 0.3397, 0.3397]]}}, "notes_on_the_results": {"notes": ["The relaxed crystal is itself among the listed phases, one from the Materials Project, and the Materials Project or the COD lists a sample in its space group.", "No lower state came from starting with parallel or opposed spins."]}, "run_times": {"relaxation_and_ground_state": ["The learned potential PET-MAD, first guess at the structure, which DFT may not use (29 atoms): 12 s on 4 vCPUs (AMD EPYC).", "r²SCAN single point, 10 runs: from 21 s (29 atoms, 4×4×4 k-mesh, light settings) to 3.3 min (58 atoms, 32 k-points, spin-polarised, light settings) on 4 vCPUs, summing to 14 min.", "r²SCAN single point (58 atoms, 32 k-points, spin-polarised, light settings): 47 s on 16 vCPUs (AMD EPYC).", "r²SCAN relaxation (29 atoms, 5×5×5 k-mesh, 5 steps): 4 s on one H100 GPU.", "r²SCAN single point with band energies (29 atoms, 5×5×5 k-mesh, bands at 32 k-points): 39 s on 4 vCPUs (Intel Xeon 6975P-C).", "Together these used 70 vCPU-minutes and 4 s of an H100."]}}